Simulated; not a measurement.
{"formula": "BiMg2O2(PO4)", "space_group": "Pnma", "property": "infrared spectrum", "method": {"name": "r²SCAN, from the harmonic vibrations at Γ and the Born charges", "program": "dft", "known_error": "In our tests of r²SCAN on 200 measured infrared and Raman lines of 41 crystals, half of the frequencies were within 1.6% and nine in ten within 7%, soft ones worst, but no intensity was compared with a measurement."}, "notes": ["By symmetry, the optical modes are 18Ag + 12B1g + 18B2g + 12B3g, seen in Raman spectra alone; 17B1u + 11B2u + 17B3u, seen in infrared spectra alone; and 12Au, seen in neither.", "Only a few kinds of bond are examined in naming a mode's motion, so it may also stretch others.", "The lines are at their harmonic, transverse frequencies. Stability away from Γ wasn't calculated. Intensities are areas, averaged over directions and for a mole of the formula as it's written. A relative one has the largest as 100, and is null where symmetry forbids the line. Brackets give the direction of the field that is absorbed. Only the main shares of the kinetic energy are given.", "The values leave out spin–orbit coupling.", "The remaining notes are on the crystal's structure and ground state.", "With spin–orbit coupling a gap in r²SCAN is usually too narrow, so it needn't be nearer the real one than the gap without."], "caution": "The crystal's structure or ground state is in some doubt; see the notes after the results.", "values": {"infrared_active_lines": 45, "strongest_line_cm-1": 964, "its_intensity_km_per_mol": 915, "total_intensity_km_per_mol": 6715, "highest_polar_longitudinal_frequency_cm-1": 1148, "lines": [{"frequency_cm-1": 43, "symmetry": "Au", "relative_intensity": null, "raman_active": false, "kinetic_energy": "Bi 86%"}, {"frequency_cm-1": 60, "symmetry": "Ag", "relative_intensity": null, "raman_active": true, "kinetic_energy": "O 56%, Bi 31%"}, {"frequency_cm-1": 70, "symmetry": "B3u (∥ a)", "relative_intensity": 0, "raman_active": false, "kinetic_energy": "Bi 81%"}, {"frequency_cm-1": 73, "symmetry": "B2g", "relative_intensity": null, "raman_active": true, "kinetic_energy": "Bi 59%, O 31%"}, {"frequency_cm-1": 77, "symmetry": "B1u (∥ c)", "relative_intensity": 3, "raman_active": false, "kinetic_energy": "Bi 70%, O 26%"}, {"frequency_cm-1": 79, "symmetry": "B2u (∥ b)", "relative_intensity": 11, "raman_active": false, "kinetic_energy": "O 49%, Bi 33%"}, {"frequency_cm-1": 80, "symmetry": "B3g", "relative_intensity": null, "raman_active": true, "kinetic_energy": "O 57%, P 21%", "motion": "shifts PO₄ groups"}, {"frequency_cm-1": 88, "symmetry": "B1u (∥ c)", "relative_intensity": 5, "raman_active": false, "kinetic_energy": "O 52%, Bi 37%"}, {"frequency_cm-1": 91, "symmetry": "Ag", "relative_intensity": null, "raman_active": true, "kinetic_energy": "Bi 60%, O 22%"}, {"frequency_cm-1": 93, "symmetry": "Au", "relative_intensity": null, "raman_active": false, "kinetic_energy": "O 82%", "motion": "turns PO₄ groups"}, {"frequency_cm-1": 103, "symmetry": "B2g", "relative_intensity": null, "raman_active": true, "kinetic_energy": "O 58%, Bi 36%"}, {"frequency_cm-1": 104, "symmetry": "B1g", "relative_intensity": null, "raman_active": true, "kinetic_energy": "O 56%, Bi 21%"}, {"frequency_cm-1": 107, "symmetry": "B2u (∥ b)", "relative_intensity": 0, "raman_active": false, "kinetic_energy": "O 90%", "motion": "turns PO₄ groups"}, {"frequency_cm-1": 118, "symmetry": "B3u (∥ a)", "relative_intensity": 4, "raman_active": false, "kinetic_energy": "O 64%, Bi 19%"}, {"frequency_cm-1": 130, "symmetry": "B3g", "relative_intensity": null, "raman_active": true, "kinetic_energy": "O 55%, Bi 33%"}, {"frequency_cm-1": 133, "symmetry": "B3u (∥ a)", "relative_intensity": 1, "raman_active": false, "kinetic_energy": "O 56%, Bi 20%"}, {"frequency_cm-1": 146, "symmetry": "Ag", "relative_intensity": null, "raman_active": true, "kinetic_energy": "Bi 88%"}, {"frequency_cm-1": 149, "symmetry": "B1g", "relative_intensity": null, "raman_active": true, "kinetic_energy": "Bi 70%, O 28%"}, {"frequency_cm-1": 150, "symmetry": "B2g", "relative_intensity": null, "raman_active": true, "kinetic_energy": "Bi 64%, O 15%"}, {"frequency_cm-1": 157, "symmetry": "B3g", "relative_intensity": null, "raman_active": true, "kinetic_energy": "O 41%, Mg 32%, Bi 27%"}, {"frequency_cm-1": 158, "symmetry": "Ag", "relative_intensity": null, "raman_active": true, "kinetic_energy": "O 49%, Mg 33%"}, {"frequency_cm-1": 162, "symmetry": "B3g", "relative_intensity": null, "raman_active": true, "kinetic_energy": "O 65%, Bi 26%", "motion": "turns PO₄ groups"}, {"frequency_cm-1": 166, "symmetry": "B1u (∥ c)", "relative_intensity": 0, "raman_active": false, "kinetic_energy": "O 57%, P 24%, Mg 16%", "motion": "shifts PO₄ groups"}, {"frequency_cm-1": 168, "symmetry": "B2g", "relative_intensity": null, "raman_active": true, "kinetic_energy": "O 37%, Bi 30%, P 17%"}, {"frequency_cm-1": 171, "symmetry": "B1g", "relative_intensity": null, "raman_active": true, "kinetic_energy": "O 70%, Mg 27%"}, {"frequency_cm-1": 181, "symmetry": "Au", "relative_intensity": null, "raman_active": false, "kinetic_energy": "O 68%, P 23%", "motion": "shifts PO₄ groups"}, {"frequency_cm-1": 183, "symmetry": "B2g", "relative_intensity": null, "raman_active": true, "kinetic_energy": "O 39%, Mg 33%, P 23%"}, {"frequency_cm-1": 185, "symmetry": "B1u (∥ c)", "relative_intensity": 0, "raman_active": false, "kinetic_energy": "O 48%, Mg 28%, Bi 18%"}, {"frequency_cm-1": 186, "symmetry": "Au", "relative_intensity": null, "raman_active": false, "kinetic_energy": "O 99%", "motion": "turns PO₄ groups"}, {"frequency_cm-1": 190, "symmetry": "B1g", "relative_intensity": null, "raman_active": true, "kinetic_energy": "O 77%, Mg 20%"}, {"frequency_cm-1": 202, "symmetry": "B1g", "relative_intensity": null, "raman_active": true, "kinetic_energy": "O 69%, P 15%"}, {"frequency_cm-1": 210, "symmetry": "Ag", "relative_intensity": null, "raman_active": true, "kinetic_energy": "O 54%, P 31%", "motion": "shifts PO₄ groups"}, {"frequency_cm-1": 217, "symmetry": "B2u (∥ b)", "relative_intensity": 2, "raman_active": false, "kinetic_energy": "O 92%", "motion": "turns PO₄ groups"}, {"frequency_cm-1": 229, "symmetry": "B3u (∥ a)", "relative_intensity": 0, "raman_active": false, "kinetic_energy": "O 43%, Mg 31%, P 19%"}, {"frequency_cm-1": 241, "symmetry": "Au", "relative_intensity": null, "raman_active": false, "kinetic_energy": "O 52%, Mg 41%"}, {"frequency_cm-1": 244, "symmetry": "Ag", "relative_intensity": null, "raman_active": true, "kinetic_energy": "Mg 64%, O 34%"}, {"frequency_cm-1": 256, "symmetry": "B2u (∥ b)", "relative_intensity": 0, "raman_active": false, "kinetic_energy": "O 51%, Mg 41%"}, {"frequency_cm-1": 262, "symmetry": "B3g", "relative_intensity": null, "raman_active": true, "kinetic_energy": "O 89%", "motion": "turns PO₄ groups"}, {"frequency_cm-1": 279, "symmetry": "B2g", "relative_intensity": null, "raman_active": true, "kinetic_energy": "Mg 86%"}, {"frequency_cm-1": 289, "symmetry": "B3u (∥ a)", "relative_intensity": 2, "raman_active": false, "kinetic_energy": "Mg 77%, O 17%"}, {"frequency_cm-1": 289, "symmetry": "B1u (∥ c)", "relative_intensity": 0, "raman_active": false, "kinetic_energy": "Mg 67%, O 27%"}, {"frequency_cm-1": 307, "symmetry": "Au", "relative_intensity": null, "raman_active": false, "kinetic_energy": "O 69%, Mg 30%"}, {"frequency_cm-1": 308, "symmetry": "B2u (∥ b)", "relative_intensity": 56, "raman_active": false, "kinetic_energy": "O 65%, Mg 34%"}, {"frequency_cm-1": 320, "symmetry": "B3u (∥ a)", "relative_intensity": 31, "raman_active": false, "kinetic_energy": "Mg 56%, O 38%"}, {"frequency_cm-1": 322, "symmetry": "Ag", "relative_intensity": null, "raman_active": true, "kinetic_energy": "Mg 59%, O 38%"}, {"frequency_cm-1": 323, "symmetry": "Au", "relative_intensity": null, "raman_active": false, "kinetic_energy": "Mg 67%, O 32%"}, {"frequency_cm-1": 330, "symmetry": "B1u (∥ c)", "relative_intensity": 0, "raman_active": false, "kinetic_energy": "Mg 77%, O 18%"}, {"frequency_cm-1": 332, "symmetry": "B2u (∥ b)", "relative_intensity": 49, "raman_active": false, "kinetic_energy": "O 51%, Mg 47%"}, {"frequency_cm-1": 348, "symmetry": "B2g", "relative_intensity": null, "raman_active": true, "kinetic_energy": "O 53%, Mg 34%", "motion": "stretches Mg–O"}, {"frequency_cm-1": 355, "symmetry": "B1g", "relative_intensity": null, "raman_active": true, "kinetic_energy": "Mg 77%, O 20%", "motion": "stretches Mg–O"}, {"frequency_cm-1": 357, "symmetry": "B3g", "relative_intensity": null, "raman_active": true, "kinetic_energy": "Mg 77%, O 20%", "motion": "stretches Mg–O"}, {"frequency_cm-1": 361, "symmetry": "Au", "relative_intensity": null, "raman_active": false, "kinetic_energy": "O 95%"}, {"frequency_cm-1": 369, "symmetry": "B2u (∥ b)", "relative_intensity": 7, "raman_active": false, "kinetic_energy": "O 84%, Mg 16%"}, {"frequency_cm-1": 370, "symmetry": "B1u (∥ c)", "relative_intensity": 0, "raman_active": false, "kinetic_energy": "Mg 79%, O 20%"}, {"frequency_cm-1": 380, "symmetry": "B3u (∥ a)", "relative_intensity": 5, "raman_active": false, "kinetic_energy": "O 49%, Mg 47%", "motion": "stretches Mg–O"}, {"frequency_cm-1": 382, "symmetry": "Ag", "relative_intensity": null, "raman_active": true, "kinetic_energy": "Mg 57%, O 35%", "motion": "stretches Mg–O"}, {"frequency_cm-1": 387, "symmetry": "B3u (∥ a)", "relative_intensity": 0, "raman_active": false, "kinetic_energy": "Mg 89%", "motion": "stretches Mg–O"}, {"frequency_cm-1": 388, "symmetry": "Ag", "relative_intensity": null, "raman_active": true, "kinetic_energy": "Mg 71%, O 26%"}, {"frequency_cm-1": 390, "symmetry": "B1g", "relative_intensity": null, "raman_active": true, "kinetic_energy": "O 73%, Mg 27%", "motion": "stretches Mg–O"}, {"frequency_cm-1": 390, "symmetry": "B3g", "relative_intensity": null, "raman_active": true, "kinetic_energy": "O 77%, Mg 22%"}, {"frequency_cm-1": 391, "symmetry": "B1u (∥ c)", "relative_intensity": 61, "raman_active": false, "kinetic_energy": "Mg 66%, O 26%", "motion": "stretches Mg–O"}, {"frequency_cm-1": 395, "symmetry": "B2g", "relative_intensity": null, "raman_active": true, "kinetic_energy": "O 55%, Mg 42%"}, {"frequency_cm-1": 400, "symmetry": "B2g", "relative_intensity": null, "raman_active": true, "kinetic_energy": "O 57%, Mg 41%"}, {"frequency_cm-1": 407, "symmetry": "B3g", "relative_intensity": null, "raman_active": true, "kinetic_energy": "O 84%, Mg 16%", "motion": "stretches Mg–O"}, {"frequency_cm-1": 413, "symmetry": "B2g", "relative_intensity": null, "raman_active": true, "kinetic_energy": "Mg 60%, O 31%", "motion": "stretches Mg–O"}, {"frequency_cm-1": 415, "symmetry": "Ag", "relative_intensity": null, "raman_active": true, "kinetic_energy": "O 67%, Mg 31%"}, {"frequency_cm-1": 416, "symmetry": "B1g", "relative_intensity": null, "raman_active": true, "kinetic_energy": "O 92%", "motion": "stretches Mg–O"}, {"frequency_cm-1": 418, "symmetry": "B3u (∥ a)", "relative_intensity": 13, "raman_active": false, "kinetic_energy": "O 62%, Mg 38%", "motion": "stretches Mg–O"}, {"frequency_cm-1": 425, "symmetry": "B1u (∥ c)", "relative_intensity": 2, "raman_active": false, "kinetic_energy": "O 83%, Mg 17%", "motion": "bends PO₄ groups"}, {"frequency_cm-1": 425, "symmetry": "B2u (∥ b)", "relative_intensity": 69, "raman_active": false, "kinetic_energy": "O 74%, Mg 25%", "motion": "stretches Mg–O"}, {"frequency_cm-1": 427, "symmetry": "B2g", "relative_intensity": null, "raman_active": true, "kinetic_energy": "O 69%, Mg 26%"}, {"frequency_cm-1": 432, "symmetry": "Au", "relative_intensity": null, "raman_active": false, "kinetic_energy": "O 72%, Mg 28%", "motion": "stretches Mg–O"}, {"frequency_cm-1": 442, "symmetry": "Ag", "relative_intensity": null, "raman_active": true, "kinetic_energy": "O 74%, Mg 26%", "motion": "bends PO₄ groups"}, {"frequency_cm-1": 451, "symmetry": "B1u (∥ c)", "relative_intensity": 50, "raman_active": false, "kinetic_energy": "O 89%"}, {"frequency_cm-1": 462, "symmetry": "B3u (∥ a)", "relative_intensity": 8, "raman_active": false, "kinetic_energy": "O 82%"}, {"frequency_cm-1": 467, "symmetry": "B1g", "relative_intensity": null, "raman_active": true, "kinetic_energy": "O 93%", "motion": "bends PO₄ groups"}, {"frequency_cm-1": 471, "symmetry": "Au", "relative_intensity": null, "raman_active": false, "kinetic_energy": "O 97%", "motion": "bends PO₄ groups"}, {"frequency_cm-1": 479, "symmetry": "B3g", "relative_intensity": null, "raman_active": true, "kinetic_energy": "O 98%"}, {"frequency_cm-1": 482, "symmetry": "B1g", "relative_intensity": null, "raman_active": true, "kinetic_energy": "O 97%"}, {"frequency_cm-1": 483, "symmetry": "B2u (∥ b)", "relative_intensity": 0, "raman_active": false, "kinetic_energy": "O 98%", "motion": "bends PO₄ groups"}, {"frequency_cm-1": 485, "symmetry": "B3g", "relative_intensity": null, "raman_active": true, "kinetic_energy": "O 95%", "motion": "bends PO₄ groups"}, {"frequency_cm-1": 500, "symmetry": "B3u (∥ a)", "relative_intensity": 61, "raman_active": false, "kinetic_energy": "O 80%"}, {"frequency_cm-1": 529, "symmetry": "Ag", "relative_intensity": null, "raman_active": true, "kinetic_energy": "O 80%"}, {"frequency_cm-1": 546, "symmetry": "B2u (∥ b)", "relative_intensity": 0, "raman_active": false, "kinetic_energy": "O 64%, P 30%", "motion": "bends PO₄ groups"}, {"frequency_cm-1": 550, "symmetry": "B3g", "relative_intensity": null, "raman_active": true, "kinetic_energy": "O 63%, P 30%", "motion": "bends PO₄ groups"}, {"frequency_cm-1": 555, "symmetry": "Au", "relative_intensity": null, "raman_active": false, "kinetic_energy": "O 68%, P 27%", "motion": "bends PO₄ groups"}, {"frequency_cm-1": 558, "symmetry": "B1u (∥ c)", "relative_intensity": 0, "raman_active": false, "kinetic_energy": "O 62%, P 29%", "motion": "bends PO₄ groups"}, {"frequency_cm-1": 559, "symmetry": "B1g", "relative_intensity": null, "raman_active": true, "kinetic_energy": "O 67%, P 26%", "motion": "bends PO₄ groups"}, {"frequency_cm-1": 565, "symmetry": "B2g", "relative_intensity": null, "raman_active": true, "kinetic_energy": "O 78%, P 22%", "motion": "bends PO₄ groups"}, {"frequency_cm-1": 574, "symmetry": "B3u (∥ a)", "relative_intensity": 0, "raman_active": false, "kinetic_energy": "O 73%, P 20%", "motion": "bends PO₄ groups"}, {"frequency_cm-1": 580, "symmetry": "B2g", "relative_intensity": null, "raman_active": true, "kinetic_energy": "O 79%, Mg 21%", "motion": "stretches Mg–O"}, {"frequency_cm-1": 589, "symmetry": "Ag", "relative_intensity": null, "raman_active": true, "kinetic_energy": "O 92%", "motion": "stretches Mg–O"}, {"frequency_cm-1": 590, "symmetry": "B1u (∥ c)", "relative_intensity": 0, "raman_active": false, "kinetic_energy": "O 77%, Mg 19%", "motion": "stretches Mg–O"}, {"frequency_cm-1": 591, "symmetry": "B2g", "relative_intensity": null, "raman_active": true, "kinetic_energy": "O 94%", "motion": "stretches Mg–O"}, {"frequency_cm-1": 595, "symmetry": "Ag", "relative_intensity": null, "raman_active": true, "kinetic_energy": "O 75%", "motion": "stretches Mg–O"}, {"frequency_cm-1": 620, "symmetry": "Ag", "relative_intensity": null, "raman_active": true, "kinetic_energy": "O 70%, P 27%", "motion": "bends PO₄ groups"}, {"frequency_cm-1": 624, "symmetry": "B3u (∥ a)", "relative_intensity": 0, "raman_active": false, "kinetic_energy": "O 95%", "motion": "stretches Mg–O"}, {"frequency_cm-1": 625, "symmetry": "B1u (∥ c)", "relative_intensity": 0, "raman_active": false, "kinetic_energy": "O 98%"}, {"frequency_cm-1": 630, "symmetry": "B1u (∥ c)", "relative_intensity": 18, "raman_active": false, "kinetic_energy": "O 70%, P 26%", "motion": "bends PO₄ groups"}, {"frequency_cm-1": 645, "symmetry": "B3u (∥ a)", "relative_intensity": 0, "raman_active": false, "kinetic_energy": "O 75%, P 18%", "motion": "bends PO₄ groups"}, {"frequency_cm-1": 646, "symmetry": "B2g", "relative_intensity": null, "raman_active": true, "kinetic_energy": "O 72%, P 19%", "motion": "bends PO₄ groups"}, {"frequency_cm-1": 964, "symmetry": "Au", "relative_intensity": null, "raman_active": false, "kinetic_energy": "O 56%, P 43%", "motion": "stretches P–O antisymmetrically"}, {"frequency_cm-1": 964, "symmetry": "B2u (∥ b)", "relative_intensity": 100, "raman_active": false, "kinetic_energy": "O 56%, P 44%", "motion": "stretches P–O antisymmetrically"}, {"frequency_cm-1": 972, "symmetry": "B3u (∥ a)", "relative_intensity": 13, "raman_active": false, "kinetic_energy": "O 91%", "motion": "stretches P–O"}, {"frequency_cm-1": 975, "symmetry": "B1u (∥ c)", "relative_intensity": 0, "raman_active": false, "kinetic_energy": "O 90%", "motion": "stretches P–O"}, {"frequency_cm-1": 981, "symmetry": "B2g", "relative_intensity": null, "raman_active": true, "kinetic_energy": "O 95%", "motion": "stretches P–O"}, {"frequency_cm-1": 982, "symmetry": "Ag", "relative_intensity": null, "raman_active": true, "kinetic_energy": "O 93%", "motion": "stretches P–O"}, {"frequency_cm-1": 988, "symmetry": "B1g", "relative_intensity": null, "raman_active": true, "kinetic_energy": "O 57%, P 43%", "motion": "stretches P–O antisymmetrically"}, {"frequency_cm-1": 988, "symmetry": "B3g", "relative_intensity": null, "raman_active": true, "kinetic_energy": "O 56%, P 43%", "motion": "stretches P–O antisymmetrically"}, {"frequency_cm-1": 1061, "symmetry": "B1u (∥ c)", "relative_intensity": 16, "raman_active": false, "kinetic_energy": "O 68%, P 31%", "motion": "stretches P–O antisymmetrically"}, {"frequency_cm-1": 1072, "symmetry": "Ag", "relative_intensity": null, "raman_active": true, "kinetic_energy": "O 65%, P 35%", "motion": "stretches P–O antisymmetrically"}, {"frequency_cm-1": 1083, "symmetry": "B3u (∥ a)", "relative_intensity": 56, "raman_active": false, "kinetic_energy": "O 69%, P 30%", "motion": "stretches P–O antisymmetrically"}, {"frequency_cm-1": 1096, "symmetry": "B1u (∥ c)", "relative_intensity": 71, "raman_active": false, "kinetic_energy": "O 63%, P 37%", "motion": "stretches P–O antisymmetrically"}, {"frequency_cm-1": 1098, "symmetry": "Ag", "relative_intensity": null, "raman_active": true, "kinetic_energy": "O 63%, P 37%", "motion": "stretches P–O antisymmetrically"}, {"frequency_cm-1": 1118, "symmetry": "B2g", "relative_intensity": null, "raman_active": true, "kinetic_energy": "O 61%, P 38%", "motion": "stretches P–O antisymmetrically"}, {"frequency_cm-1": 1132, "symmetry": "B3u (∥ a)", "relative_intensity": 11, "raman_active": false, "kinetic_energy": "O 60%, P 40%", "motion": "stretches P–O antisymmetrically"}, {"frequency_cm-1": 1148, "symmetry": "B2g", "relative_intensity": null, "raman_active": true, "kinetic_energy": "O 63%, P 37%", "motion": "stretches P–O antisymmetrically"}]}, "structure": {"cell": {"a": 11.901, "b": 5.286, "c": 7.808}, "sites": [["Bi", "4c", 0.0971, 0.25, 0.0088], ["Mg", "4c", 0.4011, 0.25, 0.1906], ["Mg", "4c", 0.4058, 0.25, 0.7984], ["P", "4c", 0.1983, 0.25, 0.4823], ["O", "4c", 0.2551, 0.25, 0.3068], ["O", "4c", 0.284, 0.25, 0.6274], ["O", "8d", 0.0045, 0.5019, 0.8281], ["O", "8d", 0.1245, 0.0077, 0.4946]], "relaxed_in": "r²SCAN", "starting_structure": "a calculated one from the Materials Project"}, "ground_state": {"method": "r²SCAN", "program": "dft", "energy_above_hull_meV_per_atom": 0, "magnetic_order": "none"}, "notes_on_the_results": {"notes": ["The Born charges, as means over directions and each element's atoms, are 3.47 for Bi, 2.18 for Mg, 3.40 for P and −1.87 for O. A line's dipole needn't follow from the mean Born charges, since their principal values run from 2.51 to 4.68 for Bi and from −3.01 to −1.25 for O.", "The remaining notes are on the crystal's structure and ground state.", "The ground state's band edges weren't searched for again with spin–orbit coupling, so its gap with that may be too wide.", "Without spin–orbit coupling, a wide gap in r²SCAN of an oxide of Bi is typically within about 10% of the measured edge of absorption."]}, "run_times": {"this_property": ["r²SCAN DFPT Γ-point phonons, permittivity and Born charges with their ground state (40 atoms, 24 k-points, further k-points of its own for the field's response): 3.3 min on 16 vCPUs (AMD EPYC)."]}}